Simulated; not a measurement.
{"material": "amorphous Ni₃₆Fe₃₃Si₁₇B₁₄", "nominal_atomic_percent": {"B": 14.0, "Fe": 33.0, "Ni": 36.0, "Si": 17.0}, "how_its_cells_were_made": "The learned potential PET-OMat-S 1.0 cooled 4 melts of about 100 atoms (starting temperature 2500 to 2600 K) at 69 to 72 K/ps, with its pressure corrected to DFT's, to 45% of their starting temperature, and then to 300 K in a few ps. VASP, in r²SCAN at one k-point, with collinear spin from a ferromagnetic start, then relaxed each glass's atoms and volume at 0 K. So fast a quench leaves more disorder than a real glass has, and the composition may really crystallise or unmix.", "cell": "Number 4 of 4. One cell's values scatter about the glass's.", "atoms_in_the_cell": {"B": 14, "Fe": 33, "Ni": 36, "Si": 17}, "structure": {"method": "A learned potential's quench, relaxed in r²SCAN by VASP.", "cubic_cell_side_angstrom": 10.173, "positions_angstrom": {"B": [[4.59, 3.0, 9.91], [2.84, 7.78, 1.3], [9.18, 6.0, 1.09], [8.29, 1.68, 5.93], [8.1, 5.01, 6.11], [5.82, 0.74, 2.65], [5.25, 8.85, 8.43], [7.79, 6.07, 10.05], [9.89, 9.45, 6.71], [7.3, 4.47, 9.57], [1.17, 6.18, 5.91], [6.99, 1.06, 1.2], [1.9, 4.37, 2.47], [6.6, 8.11, 5.31]], "Fe": [[8.55, 2.81, 3.89], [6.42, 10.11, 9.49], [6.62, 2.59, 9.96], [0.06, 9.31, 8.95], [1.15, 2.93, 1.34], [5.69, 10.06, 6.82], [2.17, 4.65, 0.12], [5.91, 5.64, 5.75], [6.39, 9.19, 1.59], [3.98, 9.36, 2.44], [1.56, 5.77, 3.95], [9.94, 6.32, 9.33], [6.53, 1.37, 4.88], [1.63, 10.0, 6.46], [10.08, 1.26, 7.51], [7.46, 5.8, 8.01], [8.08, 9.69, 5.51], [0.9, 3.31, 8.55], [7.52, 5.06, 3.86], [5.31, 4.91, 0.2], [9.87, 4.51, 2.43], [4.02, 9.17, 10.1], [5.76, 9.55, 4.15], [9.44, 6.72, 3.13], [7.94, 0.52, 3.1], [7.58, 4.51, 1.45], [3.8, 0.02, 5.44], [10.03, 0.86, 5.0], [3.42, 8.64, 7.63], [3.3, 4.07, 4.17], [9.97, 9.25, 3.14], [5.88, 3.82, 8.06], [3.56, 4.07, 8.24]], "Ni": [[7.02, 1.66, 7.53], [8.55, 3.52, 8.31], [8.18, 6.92, 5.48], [1.07, 6.52, 1.3], [4.62, 2.45, 6.15], [1.9, 7.96, 3.11], [4.7, 1.53, 8.5], [1.97, 0.26, 3.72], [5.91, 7.37, 9.63], [8.67, 2.34, 1.35], [1.66, 4.12, 6.13], [2.79, 2.18, 9.86], [8.76, 10.1, 0.86], [4.87, 1.22, 0.9], [9.8, 5.54, 7.03], [0.92, 3.05, 3.94], [3.23, 5.88, 2.03], [3.69, 3.41, 1.71], [1.12, 7.6, 7.37], [0.16, 8.09, 5.21], [5.9, 7.18, 3.59], [6.65, 7.89, 7.27], [1.54, 9.44, 1.14], [8.12, 8.08, 9.63], [7.07, 3.43, 5.99], [5.38, 5.03, 2.68], [4.69, 7.83, 5.7], [3.57, 6.59, 9.65], [3.19, 6.04, 6.36], [7.32, 6.9, 1.65], [0.48, 1.24, 10.05], [8.17, 9.76, 7.86], [9.55, 3.19, 6.13], [4.27, 1.63, 3.59], [2.49, 1.97, 7.42], [6.38, 2.68, 2.41]], "Si": [[8.51, 1.37, 9.3], [1.74, 5.55, 8.08], [5.58, 3.51, 4.33], [2.43, 8.09, 5.32], [0.12, 1.24, 2.51], [2.2, 0.22, 8.85], [9.79, 4.96, 4.78], [2.41, 2.0, 5.23], [9.67, 8.11, 1.1], [7.83, 8.33, 3.51], [1.74, 7.84, 9.59], [4.98, 6.21, 7.86], [2.74, 1.22, 1.79], [4.94, 7.24, 1.46], [3.92, 6.33, 4.17], [8.98, 7.67, 7.5], [9.64, 4.08, 0.09]]}}, "density": {"method": "The volume that VASP's r²SCAN gave after the learned potential's quench.", "known_error": "Against 31 measured amorphous metals it was 3% high on average, and its root-mean-square error in a change was 9%.", "g_per_cm3": 7.23}}